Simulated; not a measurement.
{"formula": "Li3NbO4", "space_group": "I-43m", "property": "vacancy", "of": {"defect": "Nb vacancy", "charge": 0}, "method": {"name": "r²SCAN supercell, relaxed in a fixed cell", "program": "dft", "known_error": "In 25 pure metals the vacancy's energy was 0.3 eV from the measured one on average and up to 1.1 eV off, and five vacancies other than O's in compounds with a gap were 0.2 to 1.1 eV too low; no alloy or metallic compound was checked, and of magnetic compounds only two oxides, whose O vacancies were 0.3 and 0.9 eV too high."}, "notes": ["Those differ slightly, which adds to the error of any difference between the runs, and can by itself fail a check.", "It is in a supercell of 128 atoms that repeats every 11.9 Å.", "In the compound the chemical potential of Nb is at most its element's, and wherever it is lower, the vacancy costs less by as much.", "Only the neutral defect was calculated, though in a crystal with a gap a charged one may cost less.", "The remaining notes are on the crystal's structure and ground state.", "In a wide-gap oxide of Ti, V, Nb, Ta, Mo or W, the gap in r²SCAN is typically 0 to 15% below the measured edge of absorption, by our tests."], "caution": "Some of these results are doubtful; see the notes after them.", "structure": {"cell": {"a": 8.397}, "sites": [["Li", "24g", 0.1211, 0.1211, 0.3937], ["Nb", "8c", 0.3594, 0.3594, 0.3594], ["O", "8c", 0.1134, 0.1134, 0.1134], ["O", "24g", 0.123, 0.123, 0.6372]], "relaxed_in": "r²SCAN", "starting_structure": "a measured one from the Crystallography Open Database"}, "values": {"formation_energy_with_its_atom_put_in_its_element_eV": 13.57, "the_same_with_no_atom_moved_eV": 18.18, "element_as": "bcc Nb (space group Im-3m)", "change_of_net_moment_muB": 1.0}, "ground_state": {"method": "r²SCAN", "program": "dft", "energy_above_hull_meV_per_atom": 0, "magnetic_order": "none"}, "notes_on_the_results": {"notes": ["Relaxing moves the nearest atoms: 6 O by between 1.24 Å inwards and 0.20 Å outwards. That counts only the distance from the site, and the whole move is up to 1.65 Å. The distances that shorten by 0.4 Å or more, to under 3.6 Å, are 2 O–O from 2.85 to 1.35 Å, 1 Li–O from 3.72 to 2.55 Å, 2 Li–O from 3.67 to 3.02 Å, 2 Li–O from 4.66 to 3.11 Å, 1 O–O from 2.85 to 2.24 Å, 1 O–O from 4.00 to 2.85 Å and 1 more, which may include new bonds.", "The crystal's gap in r²SCAN is 4.48 eV, and the vacancy leaves 4.0 electrons in it, about 0.3 eV above the valence band, and 1.0 empty states in it, about 1.6 eV above the valence band. Further filled levels lie up to about 0.2 eV above the valence band.", "Many real oxides, nitrides and halides trap a hole on one or two anions beside a cation's vacancy, and a functional without exact exchange tends to spread it. So such a vacancy's empty levels may lie much deeper in the gap, and nothing here shows that it is a shallow acceptor.", "A learned potential (PET-OMat) gave DFT its first guess. It also pushed the atoms around this vacancy to look for other minima, and the lowest that it reached in that way led DFT to the form that counts. Such a search can miss a still lower one. Five further starting structures for DFT had a new bond or two between the vacancy's anions. Those gave no clearly lower form. Also relaxed: the same site from a starting structure with bonded anions, 1.08 eV higher (its largest move is O's 0.86 Å, its shortest new contact is O–O at 1.22 Å and its highest filled level lies about 0.4 eV above the valence band); the same site from a starting structure with bonded anions, 1.24 eV higher (its largest move is O's 1.63 Å, its shortest new contact is O–O at 1.43 Å and its highest filled level lies about 1.2 eV above the valence band); the same site from a starting structure with bonded anions, 2.96 eV higher (its largest move is O's 0.76 Å, its shortest new contact is O–O at 1.34 Å and its highest filled level lies about 2.3 eV above the valence band); the same site from a starting structure with bonded anions, 3.03 eV higher; the same site from a starting structure with bonded anions, 3.43 eV higher; the same site from the undistorted crystal, 3.66 eV higher."]}, "run_times": {"this_property": ["The learned potential PET-OMat, relaxations of a supercell with a vacancy (127 atoms, 1 defect position): 2.2 min on 16 vCPUs (AMD EPYC).", "r²SCAN relaxation in a fixed cell, 15 runs (2×2×2 k-mesh): from 31 s (128 atoms, 6 steps) to 3.8 min (127 atoms, spin-polarised, 11 steps) on 16 vCPUs, summing to 26 min.", "r²SCAN single point, 15 runs (127 atoms, spin-polarised): from 37 s to 1.7 min (both of those: 2×2×2 k-mesh) on 16 vCPUs (AMD EPYC), summing to 18 min.", "r²SCAN single point, 2 runs (32 atoms): 11 s (32 k-points) and 12 s (4×4×4 k-mesh) on 4 vCPUs (AMD EPYC).", "r²SCAN single point (127 atoms, 2×2×2 k-mesh, spin-polarised): 2.5 min on 16 vCPUs (AMD EPYC).", "Together these used 13 vCPU-hours.", "Its runs, timed or not, include those on the perfect crystal, but not any shared ones behind its element's energy."]}}